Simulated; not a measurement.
{"formula": "Ca3Al2P4", "space_group": "C2/c", "property": "a calculation that gave no result", "of": {"calculation": "a search for hops corrected by DFT", "settings": {"ion": "P", "by": "vacancy", "directions": 3}}, "method": {"name": "a search for hops corrected by DFT, for the crystal as relaxed in r²SCAN", "program": "UPET 0.3.1, and the DFT code"}, "notes": ["The remaining notes are on the crystal's structure and ground state.", "The gap in r²SCAN is typically 20 to 30% too narrow, by our tests."], "structure": {"cell": {"a": 12.631, "b": 9.821, "c": 6.46, "beta": 90.39}, "sites": [["Ca", "4e", 0, 0.0986, 0.25], ["Ca", "8f", 0.1206, 0.3708, 0.972], ["Al", "8f", 0.2037, 0.124, 0.5892], ["P", "8f", 0.1136, 0.3281, 0.4765], ["P", "8f", 0.1558, 0.0859, 0.9359]], "relaxed_in": "r²SCAN", "starting_structure": "a calculated one from the Materials Project"}, "ground_state": {"method": "r²SCAN", "program": "dft", "energy_above_hull_meV_per_atom": 0, "magnetic_order": "none"}, "notes_on_the_results": {"notes": ["No barrier is given for P by vacancies in all three directions, since one candidate hop's saddle wasn't reached or wasn't sought, and the learned potential's rough energy halfway along it, 3.68 eV in this supercell, leaves open that this hop gives a lower path, once 0.60 eV is allowed for that energy's error. The search ran in the learned potential PET-MAD, in a supercell of 72 atoms that repeats every 11.8 Å, with the crystal's lattice held. The vacancy is made by removing P³⁻, against a uniform background charge. A real vacancy may take a lower charge than that. As the potential relaxes it in this supercell, without DFT, the vacancy is lowest at P2. It is 0.31 eV higher at P1. In r²SCAN, P2 is the lowest, and P1 is 0.44 eV higher. As DFT relaxed P2, an atom moved 0.9 Å, so its energy may be another form's. Energies are counted from the vacancy's lowest form, and the potential's values, in the same supercell, are in brackets. Those values and all of the potential's other figures below come from structures that the potential relaxed and DFT didn't. The vacancy's hops calculated in r²SCAN are one from P2 to P2, of 3.64 Å in the bc plane, with its saddle at 0.90 eV (2.01); one from P2 to P1, of 3.90 Å, at 1.59 eV (2.58); one from P2 to P1, of 3.84 Å, at 1.87 eV (2.78); one from P2 to P2, of 4.09 Å, at 2.35 eV (3.11); one from P1 to P1, of 4.08 Å along [102], at 2.36 eV (2.74); one from P2 to P2, of 4.60 Å in the ac plane, at 2.73 eV (3.58). The potential's own energies, on structures that it relaxed and DFT didn't, give 2.78 eV in this supercell. Taken as they stand, DFT's give a path in all three directions at 2.36 eV. That figure is at best an upper limit, and doesn't count as a value. In the supercell the potential has 2.01 eV for the saddle that limits its own easiest path, and on the same structures, with no atom moved, a second potential, PET-OMat, has 1.99 eV."]}, "run_times": {"this_calculation": ["The learned potential PET-MAD, relaxations and nudged elastic bands for a vacancy's hops, then single points of the smaller cell in PET-OMat (71 atoms, at least 9 paths, minima and saddles relaxed again with 287 atoms): 8.5 min on 16 vCPUs (Intel Xeon).", "The learned potential PET-MAD, finite-difference Hessian to precondition DFT's steps, 8 runs (71 atoms): 44 to 68 s each on 4 vCPUs, summing to 7.9 min.", "r²SCAN single point, 55 runs (71 atoms, 1 k-point, charged cell): 27 to 60 s each on 4 vCPUs (Intel Xeon), summing to 36 min.", "Together these used 5.2 vCPU-hours."]}}